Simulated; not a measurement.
{"material": "amorphous Ge₃₂Sb₂₆Te₂₈Se₁₄", "family": "selector and phase-change alloys", "design": {"base": "Ge", "second": "Se", "second_percent": 14, "third": "Te", "third_percent": 28, "fourth": "Sb", "fourth_percent": 26}, "nominal_atomic_percent": {"Ge": 32.0, "Sb": 26.0, "Se": 14.0, "Te": 28.0}, "method": "One cell of this glass, which learned potentials quenched from the melt and DFT then relaxed. One cell's values scatter about the glass's. The melts were cooled under a load, which was chosen to bring six trial glasses near their measured densities. So fast a quench leaves more disorder than a real glass has, and the composition may really crystallise or unmix. VASP then calculated the cells in r²SCAN+rVV10 at one k-point, without spin. A cell counts as relaxed if no force is over 0.15 eV/Å. A learned potential proposes how the ions follow a strain or a field, and directions in which it slides are pinned. That can leave one cell's modulus a fifth too high. The moduli are Voigt's averages, an upper bound. Neighbours are counted within 0.4 Å of the sum of their covalent radii but not across four-membered rings, and their means are over the atoms. The mean bond length averages each kind of bond's median. The formation energy is from the elements' crystals and molecules, whose runs had their own cutoff and k-meshes, with no correction. The electrons' responses are plain r²SCAN's. The spectrum is of independent electrons on a finer mesh, with the empty bands raised by HSE06's shift. Tauc's line is fitted where α is 100,000 to 400,000 per cm. The index is at 1550 nm, from that spectrum alone. The index leaves out the defects' absorption, below the Tauc gap or under 0.25 eV in r²SCAN. A nearly gapless cell's index can be a fifth from the others'.", "check_against_measurements": {"summary": "Against measurements on chalcogenide films and glasses, this method's mean error, and its root-mean-square error in a change, were: density 3% low and 4% (32 cases, and 1 with no value); Young's modulus 14% low and 20% (32 cases); index 7% high and 11% (18 cases); dielectric constant κ 4% high and 24% (8 cases, and 2 with no value); Tauc gap 22% low and 29% (27 cases). Over amorphous materials of all sorts, they were 1% high and 2% for 50 bond lengths, and 1% high and 13% for 53 coordination numbers. Between like materials the Tauc gap did no better than predicting no change. There were too few cases to judge dielectric constant κ. No formation energy or thermal conductivity was compared.", "properties": {"density": {"bar": "met", "least_change_taken_as_resolved": "10%"}, "Young's modulus": {"bar": "missed, with an error in a change of 20%, against a bar of 13% and 44% for predicting no change", "least_change_taken_as_resolved": "22%"}, "refractive index": {"bar": "missed, with an error in a change of 11%, against a bar of 3.5% and 22% for predicting no change", "least_change_taken_as_resolved": "13%"}, "mean bond length": {"bar": "missed, with an error in a change of 2.7% among films, against a bar of 2% and 22% for predicting no change", "least_change_taken_as_resolved": "4%"}, "mean coordination number": {"bar": "missed, with an error in a change of 13% (15% among films), against a bar of 10% and 69% for predicting no change", "least_change_taken_as_resolved": "17%"}}, "failed": {"Tauc gap, between like materials": "an error in a change of 29%, against a bar of 9% and 24% for predicting no change"}}, "atoms_in_the_cell": {"Ge": 32, "Sb": 26, "Se": 14, "Te": 28}, "density_g_per_cm3": 5.502, "youngs_modulus_gpa": 26.931, "mean_coordination": 3.02, "mean_bond_length_angstrom": 2.712, "formation_energy_ev_per_atom": 0.028, "refractive_index": 4.695, "tauc_gap_ev": 0.604, "bulk_modulus_gpa": 21.14, "shear_modulus_gpa": 10.457, "electronic_dielectric_constant": 17.044, "hse06_gap_between_levels_at_gamma_ev": 0.724, "failures": [], "structure_from_the_learned_potential": {"cubic_cell_side_angstrom": 14.425, "positions_angstrom": {"Ge": [[6.548, 6.525, 1.82], [13.283, 13.251, 13.726], [6.353, 4.125, 1.336], [9.741, 4.098, 6.999], [1.042, 6.633, 8.317], [3.902, 3.983, 1.277], [0.172, 11.604, 6.219], [6.9, 12.878, 7.551], [14.065, 11.295, 10.61], [9.889, 2.945, 11.189], [12.141, 9.647, 0.653], [5.198, 0.645, 3.306], [6.387, 10.878, 6.256], [4.109, 2.959, 9.664], [7.957, 10.023, 13.444], [7.031, 2.697, 3.239], [8.797, 12.026, 2.308], [0.574, 7.905, 12.116], [11.648, 13.617, 11.811], [13.443, 4.016, 5.917], [10.459, 6.076, 1.358], [0.074, 2.843, 9.242], [0.964, 0.089, 13.983], [6.303, 13.55, 14.362], [1.876, 0.222, 5.084], [4.588, 8.123, 1.897], [11.815, 2.232, 0.179], [3.292, 9.656, 10.38], [7.082, 1.2, 9.15], [7.27, 7.367, 7.032], [9.894, 3.696, 0.763], [8.764, 10.475, 5.542]], "Sb": [[8.309, 11.64, 9.498], [4.184, 10.965, 4.641], [0.806, 7.694, 5.409], [13.081, 0.711, 7.724], [8.423, 7.534, 0.271], [7.741, 3.022, 13.709], [11.852, 7.533, 5.562], [7.738, 6.71, 4.2], [12.656, 9.687, 3.295], [10.316, 11.277, 13.833], [2.272, 10.493, 0.504], [4.773, 13.981, 8.626], [11.226, 12.921, 8.191], [10.334, 12.659, 5.5], [2.943, 12.793, 13.266], [8.158, 0.065, 5.81], [3.15, 6.065, 4.818], [0.503, 1.022, 2.055], [3.762, 5.461, 10.527], [9.323, 6.934, 10.691], [14.131, 10.635, 13.593], [0.814, 2.418, 12.712], [13.247, 12.473, 3.992], [5.703, 13.43, 11.78], [6.246, 10.651, 11.333], [10.361, 5.539, 4.027]], "Se": [[4.17, 13.714, 5.296], [7.063, 13.019, 3.865], [9.197, 9.693, 3.326], [4.376, 14.346, 1.062], [1.011, 13.618, 7.225], [6.198, 9.371, 8.111], [0.857, 8.779, 9.787], [2.317, 11.906, 10.789], [9.49, 2.852, 3.0], [11.927, 1.804, 12.212], [13.729, 13.779, 10.507], [4.761, 8.103, 4.425], [0.753, 9.002, 3.115], [6.019, 2.45, 10.981]], "Te": [[2.107, 1.297, 10.186], [12.378, 1.771, 5.146], [6.541, 11.088, 0.999], [9.686, 8.667, 7.257], [13.961, 3.616, 0.75], [2.617, 6.223, 1.806], [13.852, 5.562, 3.888], [8.442, 14.014, 11.096], [7.321, 6.095, 12.541], [12.054, 14.275, 1.494], [2.393, 10.167, 6.718], [3.151, 8.517, 12.932], [12.058, 5.447, 7.706], [2.904, 2.495, 3.191], [11.247, 10.373, 11.357], [3.739, 6.712, 7.922], [12.87, 10.639, 7.966], [4.714, 2.092, 7.252], [6.536, 4.361, 5.252], [10.401, 1.984, 8.626], [11.33, 5.187, 11.498], [3.472, 3.229, 13.264], [8.353, 0.487, 0.653], [1.33, 3.509, 6.966], [12.566, 7.106, 0.219], [0.954, 5.305, 10.763], [7.962, 5.26, 8.829], [1.465, 12.747, 3.009]]}}, "structure_relaxed_by_dft": {"cubic_cell_side_angstrom": 14.532, "positions_angstrom": {"Ge": [[6.723, 6.317, 1.987], [13.299, 13.362, 13.657], [6.482, 3.874, 1.636], [9.83, 4.14, 7.086], [1.028, 6.687, 8.307], [3.996, 3.839, 1.353], [0.125, 11.732, 6.338], [6.818, 12.98, 7.648], [14.03, 11.235, 10.713], [10.032, 3.164, 11.368], [12.094, 9.706, 0.611], [4.969, 0.792, 3.439], [6.39, 10.927, 6.4], [4.3, 3.092, 9.588], [7.841, 9.894, 13.468], [7.348, 2.338, 3.482], [8.78, 12.066, 2.391], [0.47, 7.923, 11.879], [11.726, 13.698, 11.649], [13.574, 4.115, 6.022], [10.634, 6.012, 1.377], [0.227, 2.993, 9.336], [0.916, 0.049, 13.94], [6.259, 13.668, 0.107], [1.795, 0.138, 5.021], [4.833, 8.031, 1.845], [11.945, 2.217, 0.045], [3.722, 10.041, 10.587], [7.122, 1.121, 9.131], [7.238, 7.486, 7.085], [10.054, 3.65, 0.761], [8.772, 10.597, 5.581]], "Sb": [[8.142, 11.72, 9.645], [4.222, 11.002, 4.675], [0.867, 7.62, 5.341], [13.168, 0.791, 7.964], [8.565, 7.49, 0.468], [7.812, 2.96, 13.955], [11.889, 7.645, 5.589], [7.942, 6.482, 4.346], [12.686, 9.728, 3.3], [10.218, 11.282, 13.81], [2.187, 10.551, 0.38], [4.744, 14.091, 8.824], [11.195, 13.129, 8.163], [10.253, 12.892, 5.474], [2.936, 12.88, 13.326], [7.998, 0.063, 5.819], [3.287, 6.102, 4.667], [0.389, 0.861, 1.973], [4.021, 5.673, 10.271], [9.343, 7.078, 10.868], [14.105, 10.761, 13.689], [0.942, 2.491, 12.795], [13.332, 12.458, 4.094], [5.677, 14.05, 12.048], [6.08, 11.239, 11.638], [10.577, 5.403, 4.055]], "Se": [[4.072, 13.784, 5.287], [6.99, 13.016, 3.915], [9.198, 9.729, 3.397], [4.291, 14.41, 1.261], [0.903, 13.798, 7.282], [6.42, 9.531, 8.408], [0.669, 8.81, 9.619], [2.31, 12.033, 10.915], [9.858, 2.792, 3.01], [12.054, 1.825, 12.192], [13.913, 13.759, 10.504], [4.867, 8.208, 4.4], [0.715, 9.041, 3.147], [6.255, 2.692, 10.868]], "Te": [[2.285, 1.45, 10.253], [12.435, 1.876, 5.362], [6.555, 11.141, 0.985], [9.758, 8.761, 7.253], [14.112, 3.539, 0.75], [2.787, 6.2, 1.699], [14.055, 5.473, 3.883], [8.412, 14.248, 11.203], [7.527, 6.001, 12.821], [12.082, 14.362, 1.328], [2.348, 10.292, 6.741], [3.077, 8.643, 12.936], [12.195, 5.622, 7.767], [2.706, 2.504, 3.232], [11.22, 10.488, 11.306], [3.79, 6.947, 7.78], [12.811, 10.809, 7.981], [4.678, 1.967, 7.234], [6.754, 4.172, 5.43], [10.45, 2.123, 8.832], [11.508, 5.46, 11.518], [3.659, 3.121, 13.411], [8.378, 0.438, 0.826], [1.377, 3.605, 7.019], [12.767, 7.153, 0.379], [1.236, 5.344, 10.791], [8.061, 5.457, 8.865], [1.369, 12.724, 2.958]]}}, "run_times": ["melt and quench on a learned NEP in LAMMPS, and an anneal on PET-MAD-S 1.6, 6 runs (100 atoms): 694 to 1,332 s each on 4 vCPUs (AMD EPYC, Intel Xeon).", "r²SCAN+rVV10 relaxation in VASP, 6 runs (100 atoms): 519 to 1,169 s each on 16 vCPUs (AMD EPYC).", "r²SCAN response to a field in VASP, with no result, 3 runs: 57 to 154 s each on 16 vCPUs (AMD EPYC, Intel Xeon).", "r²SCAN+rVV10 elastic constants in VASP, 6 runs (100 atoms): 714 to 1,047 s each on 16 vCPUs (AMD EPYC).", "HSE06 levels in VASP, 4 runs (100 atoms): 141 to 250 s each on 16 vCPUs (AMD EPYC, Intel Xeon).", "r²SCAN optical spectrum in VASP, 4 runs (100 atoms): 375 to 1,106 s each on 16 vCPUs (AMD EPYC, Intel Xeon).", "r²SCAN response to a field in VASP (100 atoms): 3,101 s on 16 vCPUs (AMD EPYC).", "r²SCAN+rVV10 force constants in VASP (100 atoms): 501 s on 16 vCPUs (Intel Xeon)."]}